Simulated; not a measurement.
{"formula": "Zr4InSnN2", "space_group": "P-6m2", "property": "relaxed structure and formation energy", "method": {"name": "r²SCAN", "program": "dft", "known_error": "On compounds other than oxides and halides in our tests, it missed measured formation enthalpies by 0.06 eV per atom and volumes by 1.6% on average. Its competing phases and elements may have used any of our builds. Put on one zero, their energies agreed within 0.13 meV per atom in nine of ten, but about one magnetic run in fifty ended in another state."}, "notes": ["A learned potential took the relaxation's first steps, and DFT finished it. No distortion of lower symmetry was looked for, except any that an order of spins or orbitals brings, so the crystal may be unstable against one.", "The values with spin–orbit coupling rest on a further run, with no atom moved. All the others leave it out.", "The hull is built from a list of measured and predicted phases of these elements, in the same method. Most of those were relaxed by a learned potential and then loosely by DFT, which in a few left the potential's cell as it was.", "In our tests the cohesive energies of 22 transition metals missed by 0.4 eV per atom on average, and a compound carries its elements' errors in proportion.", "The states at the Fermi level are averaged over about 0.1 eV.", "A label such as Zr1 counts that element's sites, in the structure's order.", "Our list of phases has no other structure of this formula, so none was compared."], "structure": {"cell": {"a": 3.297, "c": 14.766}, "sites": [["Zr", "2g", 0, 0, 0.3379], ["Zr", "2h", "1/3", "2/3", 0.1679], ["In", "1a", 0, 0, 0], ["Sn", "1d", "1/3", "2/3", 0.5], ["N", "2i", "2/3", "1/3", 0.2508]], "relaxed_in": "r²SCAN", "before_relaxation": {"source": "a calculated one from the Open Quantum Materials Database", "space_group": "P-6m2", "cell": {"a": 3.301, "c": 14.845}, "sites": [["Zr", "2g", 0, 0, 0.337], ["Zr", "2h", "1/3", "2/3", 0.1669], ["In", "1a", 0, 0, 0], ["Sn", "1d", "1/3", "2/3", 0.5], ["N", "2i", "2/3", "1/3", 0.2499]]}}, "values": {"formation_energy_eV_per_atom": -1.219, "energy_above_hull_meV_per_atom": 43, "cohesive_energy_eV_per_atom": 5.97, "band_gap_eV": 0.0, "states_at_fermi_level_per_eV_per_atom": 0.43, "unenhanced_sommerfeld_coefficient_mJ_per_K2_per_mol_of_atoms": 1.01, "density_g_per_cm3": 7.48, "volume_Å3_per_atom": 17.38, "magnetic_order": "none", "formation_energy_with_spin_orbit_eV_per_atom": -1.22, "band_gap_with_spin_orbit_eV": 0.0, "states_at_fermi_level_with_spin_orbit_per_eV_per_atom": 0.43, "dimensions_of_bonding": 3, "is_polar": false, "nearest_neighbours_Å": {"Zr–N": 2.26, "Zr–Sn": 3.06, "Zr–In": 3.13}, "neighbours": {"Zr1": "3 N at 2.30 Å, 3 Sn at 3.06 Å and 9 Zr (3 at 3.15 and 6 at 3.30 Å)", "Zr2": "3 N at 2.26 Å, 3 In at 3.13 Å and 9 Zr (3 at 3.15 and 6 at 3.30 Å)", "In": "6 Zr at 3.13 Å and 6 In at 3.30 Å [anticuboctahedron]", "Sn": "6 Zr at 3.06 Å and 6 Sn at 3.30 Å [anticuboctahedron]", "N": "6 Zr (3 at 2.26 and 3 at 2.30 Å) [NZr₆ octahedron, angles 87 to 94°]"}, "lowest_mixture_of_other_formulas": [{"formula": "Zr5Sn3N", "space_group": "P6_3/mcm", "share_of_atoms": 0.375, "formation_energy_eV_per_atom": -0.951, "structure_is_from": "the Materials Project"}, {"formula": "InZr4N3", "space_group": "P6_3/mmc", "share_of_atoms": 0.333, "formation_energy_eV_per_atom": -1.591, "structure_is_from": "OQMD"}, {"formula": "ZrN", "space_group": "P6_3/mmc", "share_of_atoms": 0.167, "formation_energy_eV_per_atom": -1.953, "structure_is_from": "our own calculations"}, {"formula": "ZrIn2", "space_group": "I4_1/amd", "share_of_atoms": 0.125, "formation_energy_eV_per_atom": -0.4, "structure_is_from": "the Materials Project"}], "energy_above_that_mixture_meV_per_atom": 43}, "notes_on_the_results": {"notes": ["Through its 3 N, each Zr shares edges with 3 Zr, and corners with 9 Zr (Zr–N–Zr 92 to 179°). That count leaves out In and Sn.", "The formation energy is relative to ω-Zr (lower in r²SCAN than its usual form), tetragonal In, grey Sn and N₂ molecules.", "The ZrN in the mixture lies 16 meV per atom below a measured form, which is in space group Fm-3m (COD 1538058).", "No lower state came from starting with parallel spins."]}, "run_times": {"relaxation_and_ground_state": ["The learned potential PET-MAD, first guess at the structure, which DFT may not use (8 atoms): 21 s on 4 vCPUs (Intel Xeon).", "r²SCAN single point, 5 runs (8 atoms): from 10 s (363 k-points, light settings) to 19 s (900 k-points) on 4 vCPUs (AMD EPYC), summing to 73 s.", "r²SCAN relaxation (8 atoms, 363 k-points, 6 steps): 17 s on 4 vCPUs (AMD EPYC).", "r²SCAN relaxation (8 atoms, 900 k-points, 5 steps): 12 s on 16 vCPUs (AMD EPYC).", "r²SCAN single point with band energies (8 atoms, 432 k-points, bands at 150 k-points): 28 s on 4 vCPUs (AMD EPYC).", "r²SCAN single point with density of states (8 atoms, 162 k-points, 1,296-point k-mesh for the density of states): 17 s on 4 vCPUs (AMD EPYC).", "r²SCAN+SOC single point with density of states (8 atoms, 162 k-points, 1,296-point k-mesh for the density of states): 19 s on 16 vCPUs (AMD EPYC).", "Together these used 19 vCPU-minutes."]}}